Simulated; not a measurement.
{"formula": "Cs2Hg5", "space_group": "C2/m", "property": "Bader charges", "method": {"name": "r²SCAN, with Bader's analysis of the density", "program": "our DFT code", "known_error": "In our tests on over 100 crystals, our DFT code's and VASP's mean charges of an element differed by 0.01 e in the median, and by about 0.3 e at most, in perchlorates, where our DFT code's match a calculation with all the electrons."}, "notes": ["Sites are numbered by element in the order of the structure's list, and are given only where an element's atoms differ by 0.05 e or more.", "A Bader charge is not an oxidation state: in a salt it's usually smaller, and in an alloy it also counts how the atoms share the space.", "Our own script averages the atoms' charges, and gives any maximum of the density on a bond between two like atoms of a non-metal or metalloid to those atoms.", "Electrons between the atoms, as in an electride, count as an atom's unless the density has a maximum there.", "The values leave out spin–orbit coupling."], "values": {"mean_charges_e": {"Cs": 0.72, "Hg": -0.29}, "charges_of_unlike_sites_e": {"Hg1": -0.26, "Hg2": -0.28, "Hg3": -0.31}, "mean_basin_volumes_Å3": {"Cs": 38.9, "Hg": 36.2}}, "structure": {"cell": {"a": 12.207, "b": 5.689, "c": 7.701, "beta": 104.32}, "sites": [["Cs", "4i", 0.3632, 0, 0.2141], ["Hg", "2a", 0, 0, 0], ["Hg", "4i", 0.0997, 0, 0.4094], ["Hg", "4i", 0.3233, 0, 0.6961]], "relaxed_in": "r²SCAN", "starting_structure": "a calculated one from the Alexandria database"}, "ground_state": {"method": "r²SCAN", "program": "our DFT code", "energy_above_hull_meV_per_atom": 7, "magnetic_order": "none"}, "run_times": {"this_property": ["Our DFT code, r²SCAN single point with Bader charges (7 atoms, 384 k-points): 17 s on 16 vCPUs (Intel Xeon)."]}}